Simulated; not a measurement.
{"formula": "FeSi", "space_group": "P2_13", "property": "the paramagnet's gap, local moments and mass enhancement, from its d electrons' repulsion", "method": {"name": "DFT+DMFT, starting from the crystal as relaxed in r²SCAN", "program": "w2dynamics 1.1.5; Quantum ESPRESSO 7.5; TRIQS 4.0.2", "settings": {"double_counting": "fixed", "bands": "pbesol", "kelvin": 600, "anion_u": true}, "run_in": "PBEsol+DMFT at 600 K with a fixed double counting", "by_quantity": ["band gap: PBEsol+DMFT at 600 K with a fixed double counting, paramagnetic"], "in_general": "Dynamical mean-field theory solves open d shells' density–density repulsion by quantum Monte Carlo, without magnetic order, spin–orbit coupling or correlations between atoms. It starts from DFT, with a fixed U lowering anions' p levels. U is from linear response (±0.5 eV), and J 70% of the atom's. Gaps are mostly within 1 eV of measurement (Fe₂O₃'s is nearly doubled), γ within about threefold. Some Mott insulators stay metallic. This calculation starts from PBEsol's bands. In our tests its gaps on r²SCAN's and PBEsol's bands differed by up to about 0.8 eV, either way. On r²SCAN's its γ was lower in 9 of 10 metals, typically by 15%, and so further below measurement in 8. On r²SCAN's bands over a third of the high-spin oxides of Mn, Fe and Co didn't settle, and so got no values. On PBEsol's, the fluoride MnF₂'s gap is 2 to 4 eV too narrow. Quantum ESPRESSO gives the bands and U. TRIQS gives the orbitals and lattice sums, and w2dynamics the Monte Carlo, which TRIQS repeats. Our own scripts run the loop, fit the self-energy, and derive gaps, masses and γ.", "caveats": ["Hund's coupling, the double counting and the use of a U on anions were chosen here to suit measured gaps, masses and heat capacities, perhaps including this crystal's."]}, "caution": "Some of these results are doubtful; see the notes after them.", "values": {"paramagnet's_state_by_DMFT_(insulator_semimetal_bad_metal_damped_metal_or_Fermi_liquid)": "semimetal", "paramagnet's_gap_by_DMFT_in_eV": 0, "magnetic_ions'_share_of_the_states_at_the_poorer_edge_of_the_gap_by_DMFT_taken_as_0_if_there_is_no_gap_or_a_wide_band_sets_it_in_%": 0, "mass_enhancement_by_DMFT": null, "electronic_heat_capacity_coefficient_γ_by_DMFT_per_formula_unit_in_mJ/(mol_K²)": null, "paramagnet's_largest_lasting_local_moment_along_one_axis_by_DMFT_in_μB": 0.4, "largest_instantaneous_local_moment_along_one_axis_by_DMFT_in_μB": 1.66}, "structure": {"cell": {"a": 4.445}, "sites": [["Fe", "4a", 0.1109, 0.1109, 0.1109], ["Si", "4a", 0.4052, 0.4052, 0.4052]], "relaxed_in": "r²SCAN", "starting_structure": "a calculated one from the Materials Project"}, "notes_on_the_results": {"notes": ["DFT+DMFT of the paramagnet at 600 K, by w2dynamics and TRIQS on Quantum ESPRESSO's PBEsol bands without spin. The d shells have U from linear response and J at 70% of the free atom's: 7.1 and 0.82 eV for Fe. The double counting is fixed at the bands' own d counts, which holds the shells near those, in place of the density's feedback.", "The paramagnet has no gap. Within a few kT of the Fermi level it has 1.05 states per eV per atom, where the bands have a gap of 0.1 eV. That is a semimetal, or a gap too narrow to survive at 600 K, so no mass is given. A gap under 0.2 eV counts as none here.", "The atoms were relaxed with an ordered moment of 1.5 μB on Fe. If the functional has overstated that, the bonds are probably too long, which makes the correlation here too strong.", "Fe's d shell holds 7.26 electrons with its share of the bonds (7.24 in the bands), and that number fluctuates by ±0.83. Electrons in each orbital, lowest level first: 1.63; 1.55 × 2; 1.26 × 2.", "Fe's moment is 1.66 μB at any instant, as a root mean square along one axis, and 0.39 μB of that lasts rather than being screened. Independent electrons with these occupations would have 1.39 μB at any instant. Its d states peak at about −0.2 eV from the Fermi level. Peaks that lie over 1 eV away are rough, and may merge. A broad band may give none, though it holds many states. A lasting moment is the square root of the spin's correlation over an imaginary time of ħ/2kT. In a Fermi liquid it shrinks on cooling, and under about 0.15 μB it can't be told from zero."], "on_the_method": {"caveats": ["The paramagnet has no gap. Within a few kT of the Fermi level it has 1.05 states per eV per atom, where the bands have a gap of 0.1 eV. That is a semimetal, or a gap too narrow to survive at 600 K, so no mass is given."]}}, "run_times": {"this_calculation": ["Quantum ESPRESSO, DFPT@PBEsol linear-response Hubbard U with its ground state (8 atoms, 1 perturbed atom, coarse k- and q-meshes): 4.6 min on 16 vCPUs (AMD EPYC)."]}}